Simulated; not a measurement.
{"formula": "C10H11Cl4GaN2", "space_group": "Cmc2_1", "property": "spin–orbit splittings at the band edges", "method": {"name": "r²SCAN with spin–orbit coupling", "program": "dft", "known_error": "In our tests on 11 semiconductors with no atom heavier than tellurium, r²SCAN's split-off energies were typically 5% under the measured ones (in Carrier and Wei, arXiv:cond-mat/0403409), while its gaps are usually too narrow, and its spin splittings have had only one test against measurement (Sakano et al., arXiv:1205.3005)."}, "notes": ["The bands, and so the gap, were made self-consistent with spin–orbit coupling, with no atom moved.", "Coordinates of k are in the reciprocal axes of the conventional cell.", "The remaining notes are on the crystal's structure and ground state.", "In a crystal of molecules, the gap in r²SCAN+rVV10 was typically 35 to 45% narrower than by G₀W₀ in our tests."], "structure": {"cell": {"a": 8.959, "b": 11.793, "c": 13.327}, "sites": [["N", "4a", 0, 0.1468, 0], ["N", "4a", 0, 0.1491, 0.2023], ["H", "4a", 0, 0.122, 0.7114], ["H", "4a", 0, 0.1396, 0.488], ["H", "4a", 0, 0.1511, 0.1205], ["H", "8b", 0.2306, 0.1482, 0.205], ["H", "8b", 0.2301, 0.1468, 0.993], ["H", "8b", 0.2401, 0.1409, 0.3929], ["H", "8b", 0.24, 0.1284, 0.8073], ["Ga", "4a", 0, 0.4816, 0.0496], ["C", "4a", 0, 0.1296, 0.7924], ["C", "4a", 0, 0.1428, 0.4068], ["C", "8b", 0.1283, 0.1425, 0.9489], ["C", "8b", 0.1309, 0.1474, 0.2509], ["C", "8b", 0.134, 0.1441, 0.3544], ["C", "8b", 0.1334, 0.1337, 0.8452], ["Cl", "4a", 0, 0.3459, 0.611], ["Cl", "4a", 0, 0.49, 0.8859], ["Cl", "8b", 0.2018, 0.3955, 0.1014]], "relaxed_in": "r²SCAN+rVV10", "starting_structure": "a measured one from the Crystallography Open Database"}, "values": {"r²SCAN_gap_without_the_coupling_eV": 3.85, "r²SCAN_gap_with_the_coupling_eV": 3.85, "valence_top_at": "zone-boundary point k = (0, 1, 0)", "conduction_bottom_at": "Γ", "valence_spin_splitting_meV": 0, "valence_spin_splitting_coefficient_α_eV_Å": "under 0.05", "conduction_spin_splitting_meV": 0, "conduction_spin_splitting_coefficient_α_eV_Å": "under 0.05"}, "ground_state": {"method": "r²SCAN+rVV10", "program": "dft", "energy_above_hull_meV_per_atom": 172, "magnetic_order": "none"}, "notes_on_the_results": {"notes": ["Without the coupling, neither edge is a threefold level that lies clear of the other bands, so no split-off energy is given.", "Spins at the valence edge: the band's two branches lie within 1 meV of each other. Near the zone-boundary point k = (0, 1, 0) they have no splitting that is linear in k, or one with a coefficient under 0.05 eV Å.", "Spins at the conduction edge: the band's two branches lie within 1 meV of each other. Near Γ they have no splitting that is linear in k, or one with a coefficient under 0.05 eV Å."]}, "run_times": {"this_property": ["r²SCAN single point (56 atoms, 16 k-points): 29 s on 4 vCPUs (AMD EPYC).", "r²SCAN single point (56 atoms, 75 k-points): 17 s on 16 vCPUs (AMD EPYC).", "r²SCAN single point with band energies, 2 runs (56 atoms, 16 k-points): 13 s (bands at 8 k-points) and 27 s (bands at 41 k-points) on 16 vCPUs (AMD EPYC).", "r²SCAN+SOC single point with band energies (56 atoms, 16 k-points, with a search for the band edges over many further k-points): 2.0 min on 16 vCPUs (AMD EPYC).", "Together these used 49 vCPU-minutes."]}}